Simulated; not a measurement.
{"formula": "La3YTe6", "space_group": "P2_1/c", "property": "effective masses", "method": {"name": "r²SCAN+rVV10 without spin–orbit coupling or phonons, as the bare bands' conductivity masses, averaged over each edge's carriers at 300 K", "program": "The DFT code and BoltzTraP2 26.3.1", "known_error": "In our tests against HSE06 with spin–orbit coupling, r²SCAN's mean masses were 8% off for the electrons of 12 semiconductors and 13% off for the holes of nine, which were mostly too light."}, "notes": ["A carrier's mass is the harmonic mean over directions.", "The distance to the next band is the least at one k-point, among the states within 0.1 eV of the edge.", "Spin–orbit coupling on its heavy atoms can change the masses markedly.", "Coordinates of k are in the reciprocal axes of the conventional cell.", "The remaining notes are on the crystal's structure and ground state.", "The gap in r²SCAN+rVV10 is typically 20 to 30% too narrow, by our tests.", "With spin–orbit coupling a gap in r²SCAN+rVV10 is usually too narrow, so it needn't be nearer the real one than the gap without."], "caution": "The crystal's structure or ground state is in some doubt; see the notes after the results.", "structure": {"cell": {"a": 7.491, "b": 8.429, "c": 13.425, "beta": 122.39}, "sites": [["La", "2a", 0, 0, 0], ["La", "4e", 0.3047, 0.1149, 0.7552], ["Y", "2d", 0.5, 0, 0.5], ["Te", "4e", 0.0963, 0.0545, 0.2582], ["Te", "4e", 0.2446, 0.6731, 0.0783], ["Te", "4e", 0.4195, 0.1821, 0.075]], "relaxed_in": "r²SCAN+rVV10", "starting_structure": "a calculated one from the Alexandria database"}, "values": {"electron_mass_mₑ": 1.2, "electron_masses_by_direction_mₑ": {"at 3° from a": 0.83, "at 3° from the normal to the ab plane": 1.2, "along b": 1.9}, "electron_density_of_states_mass_mₑ": 1.8, "effective_density_of_conduction_states_at_300_K_per_cm3": 5.8e+19, "conduction_bottom_at": "zone-boundary point k = (0.5, 0.5, −0.5)", "distance_to_the_next_conduction_band_eV": 0.0, "hole_mass_mₑ": 0.5, "hole_masses_by_direction_mₑ": {"at 13° from the normal to the ab plane": 0.23, "at 13° from a": 0.97, "along b": 1.4}, "hole_density_of_states_mass_mₑ": 0.62, "effective_density_of_valence_states_at_300_K_per_cm3": 1.2e+19, "valence_top_at": "Γ", "distance_to_the_next_valence_band_eV": 0.11}, "ground_state": {"method": "r²SCAN+rVV10", "program": "dft", "energy_above_hull_meV_per_atom": 70, "magnetic_order": "none"}, "notes_on_the_results": {"notes": ["Two bands meet at the conduction bottom, to within 5 meV.", "The remaining notes are on the crystal's structure and ground state.", "The crystal lies 70 meV per atom above another structure of this formula, one built by analogy with a form of La₃LuSe₆, in space group Pnnm.", "The ground state's band edges weren't searched for again with spin–orbit coupling, so its gap with that may be too wide."]}, "run_times": {"this_property": ["r²SCAN+rVV10 single point with band energies, 6 runs (20 atoms, 18 k-points): from 8 s (bands at 25 k-points) to 1.7 min (bands at 187 k-points) on 16 vCPUs, summing to 6.4 min.", "BoltzTraP2, band interpolation and Boltzmann transport (20 atoms, 7 bands, 692 irreducible k-points): 12 s on 4 vCPUs (AMD EPYC).", "Together these used 1.7 vCPU-hours."]}}